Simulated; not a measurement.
{"formula": "BaTi2O5", "space_group": "C2", "property": "a calculation that gave no result", "of": {"calculation": "a search for hops corrected by DFT", "settings": {"ion": "Ba", "by": "interstitial", "directions": 1}}, "method": {"name": "a search for hops corrected by DFT, for the crystal as relaxed in r²SCAN", "program": "UPET 0.3.1, and the DFT code"}, "notes": ["The remaining notes are on the crystal's structure and ground state.", "The gap in r²SCAN is typically 20 to 30% too narrow, by our tests."], "structure": {"cell": {"a": 16.902, "b": 3.926, "c": 9.475, "beta": 102.98}, "sites": [["Ba", "2a", 0, 0, 0], ["Ba", "4c", 0.1317, 0.9979, 0.4836], ["Ti", "4c", 0.0387, 0.4714, 0.7095], ["Ti", "4c", 0.1665, 0.5054, 0.1955], ["Ti", "4c", 0.2064, 0.5098, 0.8729], ["O", "2b", 0, 0.51, 0.5], ["O", "4c", 0.035, 0.0162, 0.7093], ["O", "4c", 0.0577, 0.5111, 0.2111], ["O", "4c", 0.1084, 0.5051, 0.9263], ["O", "4c", 0.1525, 0.5059, 0.6858], ["O", "4c", 0.1753, 0.0065, 0.1627], ["O", "4c", 0.2109, 0.5032, 0.3776], ["O", "4c", 0.2352, 0.0073, 0.8991]], "relaxed_in": "r²SCAN", "starting_structure": "a measured one from the Crystallography Open Database"}, "ground_state": {"method": "r²SCAN", "program": "dft", "energy_above_hull_meV_per_atom": 5, "magnetic_order": "none"}, "notes_on_the_results": {"notes": ["No barrier is given for interstitial Ba, since DFT didn't settle the saddle in 10 steps from the learned potential's structure. The search ran in the learned potential PET-OMat, in a supercell of 72 atoms that repeats every 9.5 Å, with the crystal's lattice held. The interstitial is made by adding Ba²⁺, against a uniform background charge. As the potential relaxes it in this supercell, without DFT, the interstitial can rest in several forms. Form A is at (0.25, 0.01, 0.60), with 5 O at 2.45 to 2.69 Å and 1 Ti at 2.85 Å (2 atoms of O have moved up to 1.8 Å). Form B, which is 0.64 eV higher, is a pair of Ba atoms 2.88 Å apart that share one Ba1 site. Form C, which is 0.75 eV higher, is at (0.27, 0.84, 0.41), with 5 O at 2.31 to 2.62 Å and 3 Ti at 3.12 to 3.48 Å. In r²SCAN, form A is the lowest, and form C is 0.59 eV higher and form B is 0.63 eV higher. Energies are counted from the interstitial's lowest form, and the potential's values, in the same supercell, are in brackets. Those values, all of the potential's other figures below and the lengths of the hops come from structures that the potential relaxed and DFT didn't. The interstitial's hop calculated in r²SCAN is one from form A to form A, of 2.71 Å, with its saddle at 1.10 eV (0.95). DFT's steps broke off before they had settled the saddle at 1.10 eV, so that energy is only the last step's, and is no result. The potential's own energies, on structures that it relaxed and DFT didn't, give 0.95 eV in this supercell. Taken as they stand, DFT's give a path along b at 1.10 eV. That figure comes from a run that broke down, so it is no result. Within one search, any second potential only recalculates the energies, with no atom moved, and its figures aren't given here."]}, "run_times": {"this_calculation": ["The learned potential PET-MAD, relaxations and nudged elastic bands for an interstitial's hops, then single points of the smaller cell in PET-OMat (73 atoms, at least 28 paths, minima and saddles relaxed again with 289 atoms): 2.0 h on 16 vCPUs (AMD EPYC).", "The learned potential PET-OMat, relaxations and nudged elastic bands for an interstitial's hops, then single points of the smaller cell in PET-MAD (73 atoms, at least 18 paths, minima and saddles relaxed again with 289 atoms): 1.8 h on 16 vCPUs (AMD EPYC).", "The learned potential PET-OMat, finite-difference Hessian to precondition DFT's steps, 4 runs (73 atoms): 30 to 50 s each on 4 vCPUs (Intel Xeon), summing to 2.9 min.", "r²SCAN single point, 17 runs (73 atoms, 1 k-point, charged cell): 29 to 53 s each on 4 vCPUs, summing to 11 min.", "Together these used 62 vCPU-hours."]}}